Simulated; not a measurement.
{"formula": "AgZnBr3", "space_group": "C2/m", "property": "spin–orbit splittings at the band edges", "method": {"name": "r²SCAN with spin–orbit coupling", "program": "dft", "known_error": "In our tests on 11 semiconductors with no atom heavier than tellurium, r²SCAN's split-off energies were typically 5% under the measured ones (in Carrier and Wei, arXiv:cond-mat/0403409), while its gaps are usually too narrow, and its spin splittings have had only one test against measurement (Sakano et al., arXiv:1205.3005)."}, "notes": ["The bands, and so the gap, were made self-consistent with spin–orbit coupling, with no atom moved.", "The crystal has an inversion, which with time reversal keeps every level twofold, so no band's spins are split.", "Coordinates of k are in the reciprocal axes of the conventional cell.", "The remaining notes are on the crystal's structure and ground state.", "r²SCAN+rVV10 puts Cu's and Ag's filled d levels too high, so such a compound's gap is typically 1 to 2 eV too narrow, and can close."], "values": {"r²SCAN_gap_without_the_coupling_eV": 2.32, "r²SCAN_gap_with_the_coupling_eV": 2.31, "valence_top_at": "zone-boundary point k = (1, 0, 0)", "conduction_bottom_at": "Γ", "valence_spin_splitting_meV": 0, "valence_spin_splitting_coefficient_α_eV_Å": 0, "conduction_spin_splitting_meV": 0, "conduction_spin_splitting_coefficient_α_eV_Å": 0}, "structure": {"cell": {"a": 13.205, "b": 3.918, "c": 10.662, "beta": 93.4}, "sites": [["Ag", "4i", 0.1423, 0, 0.3967], ["Zn", "4i", 0.4225, 0, 0.2019], ["Br", "4i", 0.1393, 0, 0.9125], ["Br", "4i", 0.3589, 0, 0.4118], ["Br", "4i", 0.3964, 0, 0.7783]], "relaxed_in": "r²SCAN+rVV10", "starting_structure": "a calculated one from the Alexandria database"}, "ground_state": {"method": "r²SCAN+rVV10", "program": "dft", "energy_above_hull_meV_per_atom": 29, "magnetic_order": "none"}, "notes_on_the_results": {"notes": ["Without the coupling, neither edge is a threefold level that lies clear of the other bands, so no split-off energy is given."]}, "run_times": {"this_property": ["r²SCAN single point, 2 runs (10 atoms): 5 s (40 k-points) and 9 s (160 k-points) on 4 vCPUs (AMD EPYC).", "r²SCAN single point with band energies, 2 runs (10 atoms, 40 k-points): 10 s (bands at 10 k-points) and 18 s (bands at 60 k-points) on 4 vCPUs (Intel Xeon).", "r²SCAN+SOC single point with band energies (10 atoms, 40 k-points, with a search for the band edges over many further k-points): 7 s on 16 vCPUs (AMD EPYC).", "Together these used 4.7 vCPU-minutes."]}}